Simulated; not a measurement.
{"formula": "C20H14F4O4", "space_group": "P-1", "property": "relaxed structure and formation energy", "method": {"name": "r²SCAN+rVV10", "program": "dft", "known_error": "On molecular and organic crystals with hydrogen in our tests, none with a Hubbard U, it put 14 formation energies 0.1 eV per atom below their measured enthalpies, and made volumes 5% too small, on average. Its competing phases and elements may have used any of our builds. Put on one zero, their energies agreed within 0.13 meV per atom in nine of ten, but about one magnetic run in fifty ended in another state."}, "notes": ["A learned potential took the relaxation's first steps, and DFT finished it. No distortion of lower symmetry was looked for, except any that an order of spins or orbitals brings, so the crystal may be unstable against one.", "The hull is built from a list of measured and predicted phases of these elements, in the same method. Most of those were relaxed by a learned potential and then loosely by DFT, which in a few left the potential's cell as it was.", "The formation energy leaves out zero-point energy, which matters with so much hydrogen.", "The cohesive energy is relative to free atoms, and not to free molecules.", "An organic compound can lie far above the hull and still keep, since its bonds change only over high barriers.", "The groups are judged by their atoms' distances, and leave out bonds to metals.", "A label such as C1 counts that element's sites, in the structure's order.", "The formation energy is relative to graphite, H₂ molecules, O₂ molecules and F₂ molecules.", "Our list of phases has no other structure of this formula, so none was compared.", "In a crystal of molecules, the gap in r²SCAN+rVV10 was typically 35 to 45% narrower than by G₀W₀ in our tests."], "structure": {"cell": {"a": 3.679, "b": 9.643, "c": 12.06, "alpha": 72.04, "beta": 80.74, "gamma": 80.54}, "sites": [["C", "2i", -0.0053, 0.481, 0.0629], ["C", "2i", 0.0346, 0.7575, 0.2448], ["C", "2i", 0.0564, 0.1948, 0.5389], ["C", "2i", 0.1323, 0.6727, 0.4508], ["C", "2i", 0.1517, 0.1101, 0.7402], ["C", "2i", 0.1586, 0.3557, 0.1326], ["C", "2i", 0.1734, 0.6535, 0.3401], ["C", "2i", 0.1988, 0.0848, 0.6311], ["C", "2i", 0.2878, 0.9984, 0.8468], ["C", "2i", 0.3716, 0.2338, 0.0928], ["H", "2i", 0.0778, 0.7375, 0.1598], ["H", "2i", 0.0558, 0.9613, 0.913], ["H", "2i", 0.1598, 0.4397, 0.8948], ["H", "2i", 0.1333, 0.3399, 0.2263], ["H", "2i", 0.2442, 0.5906, 0.5247], ["H", "2i", 0.3423, 0.9831, 0.6176], ["H", "2i", 0.4599, 0.0464, 0.8876], ["O", "2i", 0.4266, 0.2237, 0.9931], ["O", "2i", 0.4966, 0.8735, 0.816], ["F", "2i", 0.1013, 0.1719, 0.4323], ["F", "2i", 0.3594, 0.526, 0.325]], "relaxed_in": "r²SCAN+rVV10", "before_relaxation": {"source": "a measured one from the Crystallography Open Database", "space_group": "P-1", "cell": {"a": 3.832, "b": 9.876, "c": 12.178, "alpha": 71.04, "beta": 81.01, "gamma": 78.94}, "sites": [["C", "2i", 0.0052, 0.4801, 0.0622], ["C", "2i", 0.0347, 0.765, 0.2447], ["C", "2i", 0.0568, 0.1919, 0.5424], ["C", "2i", 0.1302, 0.6795, 0.4491], ["C", "2i", 0.1531, 0.1062, 0.7424], ["C", "2i", 0.1694, 0.3557, 0.1302], ["C", "2i", 0.1723, 0.6619, 0.3403], ["C", "2i", 0.2007, 0.0829, 0.6347], ["C", "2i", 0.2962, 0.9955, 0.849], ["C", "2i", 0.3629, 0.2346, 0.0911], ["H", "2i", 0.0677, 0.7482, 0.1719], ["H", "2i", 0.098, 0.9674, 0.9088], ["H", "2i", 0.1154, 0.4519, 0.9006], ["H", "2i", 0.1591, 0.3457, 0.2101], ["H", "2i", 0.2246, 0.6073, 0.5137], ["H", "2i", 0.3271, 0.9956, 0.6246], ["H", "2i", 0.4546, 0.0371, 0.8809], ["O", "2i", 0.3913, 0.224, 0.9947], ["O", "2i", 0.4895, 0.8707, 0.8198], ["F", "2i", 0.1033, 0.1702, 0.4363], ["F", "2i", 0.3576, 0.5364, 0.3271]]}}, "values": {"formation_energy_eV_per_atom": -0.368, "energy_above_hull_meV_per_atom": 296, "cohesive_energy_eV_per_atom": 5.17, "band_gap_eV": 2.18, "gap_is_direct": false, "least_direct_gap_eV": 2.2, "density_g_per_cm3": 1.64, "volume_Å3_per_atom": 9.49, "magnetic_order": "none", "covalent_groups_of_non_metals_per_formula_unit": {"C20H14F4O4": 1}, "dimensions_of_bonding": 0, "is_polar": false, "nearest_neighbours_Å": {"C–H": 1.08, "C–O": 1.22, "C–C": 1.35, "C–F": 1.35}, "neighbours": {"C1, C2, C4, C6 and C8": "1 H at 1.08 Å and 2 C at 1.35 to 1.47 Å (C–C–C 116 to 126°)", "C3 and C7": "1 F at 1.35 Å and 2 C at 1.38 Å", "C5": "3 C (1 at 1.39, 1 at 1.40 and 1 at 1.50 Å)", "C9": "2 H at 1.09 and 1.10 Å (107° apart), 1 O at 1.43 Å and 1 C at 1.50 Å (O–C–C 110°)", "C10": "2 O at 1.22 and 1.35 Å and 1 C at 1.47 Å", "H1, H2, H3, H4, H5, H6 and H7": "1 C at 1.08 to 1.10 Å", "O1": "1 C at 1.22 Å", "O2": "2 C at 1.35 and 1.43 Å (114° apart)", "F1 and F2": "1 C at 1.35 Å"}, "lowest_mixture_of_other_formulas": [{"formula": "(H3O)F", "space_group": "Pnma", "share_of_atoms": 0.476, "formation_energy_eV_per_atom": -1.363, "structure_is_from": "the Materials Project"}, {"formula": "C", "share_of_atoms": 0.464}, {"formula": "CH4", "space_group": "I-43m", "share_of_atoms": 0.059, "formation_energy_eV_per_atom": -0.258, "structure_is_from": "the Materials Project"}], "energy_above_that_mixture_meV_per_atom": 296}, "measured": ["Measured at 203 K: a = 3.832 Å, b = 9.876 Å, c = 12.178 Å, α = 71.04°, β = 81.01° and γ = 78.94° (Mori and Matsumoto, Crystal Growth & Design, 2007; COD 4504000). The relaxed volume is 6.3% smaller. In the measured cell, the relaxed fractional coordinates put every atom but H within 0.14 Å of its measured place, and every H within 0.21 Å. A measured place of H is often rough, above all where it was found with X-rays, which hardly see H and put it too near the atom that it is bonded to.", "Measured: volume 10.56 Å³/atom (203 K, diffraction).", "Measured: volume 10.13 Å³/atom (203 K, diffraction)."], "notes_on_the_results": {"notes": ["Its volume ends 6% smaller than in the measured structure from which it began. The calculation leaves out thermal and zero-point expansion.", "The strongest bonds, judged by their lengths, form separate C₂₀H₁₄O₄F₄ groups, and the shortest contact between those is H–H at 2.25 Å. Between atoms other than H it is C–O at 3.19 Å.", "No moments survive from a start with parallel spins.", "The band gap is indirect, from the zone-boundary point k = (0, 0.5, 0.5) to Γ. The least direct gap lies at Γ. Here k is in the reciprocal axes of the conventional cell."]}, "run_times": {"relaxation_and_ground_state": ["The learned potential PET-MAD, first guess at the structure, which DFT may not use (42 atoms): 26 s on 4 vCPUs (AMD EPYC).", "r²SCAN+rVV10 single point (42 atoms, 30 k-points, spin-polarised): 17 s on 16 vCPUs (Intel Xeon).", "r²SCAN+rVV10 relaxation, 3 runs (42 atoms): from 16 s (30 k-points, 2 steps) to 47 s (30 k-points, 16 steps) on 16 vCPUs (Intel Xeon), summing to 85 s.", "r²SCAN+rVV10 single point with band energies, 2 runs (42 atoms, 30 k-points): 7 s (bands at 15 k-points) and 16 s (bands at 105 k-points) on 16 vCPUs.", "Together these used 35 vCPU-minutes."]}}